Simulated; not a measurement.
{"formula": "CsLaTe2", "space_group": "R-3m", "property": "band gap under pressure", "method": {"name": "r²SCAN+rVV10, from cells of slightly less and more volume with the shape and atoms relaxed, at 0 K", "program": "dft", "known_error": "In our tests of r²SCAN on nine mostly stiff crystals without moments, the gap's dE/d ln V was on average 1.0 eV from the measured one and its dE/dP 7 meV per GPa, though a soft crystal's error per GPa can be many times that."}, "notes": ["The slopes leave out spin–orbit coupling, which can change them.", "The remaining notes are on the crystal's structure and ground state.", "The gap in r²SCAN+rVV10 is typically 20 to 30% too narrow, by our tests.", "With spin–orbit coupling a gap in r²SCAN+rVV10 is usually too narrow, so it needn't be nearer the real one than the gap without."], "structure": {"cell": {"a": 4.729, "c": 26.561}, "sites": [["Cs", "3a", 0, 0, 0], ["La", "3b", 0, 0, 0.5], ["Te", "6c", 0, 0, 0.2329]], "relaxed_in": "r²SCAN+rVV10", "starting_structure": "a calculated one, made by putting other elements into a structure from the Materials Project or the Crystallography Open Database and relaxing it with the learned potential PET-OMat"}, "values": {"gap_slope_with_pressure_meV_per_GPa": -75.3, "gap_slope_with_log_volume_eV": 2.1, "least_direct_gap_slope_with_log_volume_eV": 2.4, "hydrostatic_bulk_modulus_GPa": 27.9}, "ground_state": {"method": "r²SCAN+rVV10", "program": "dft", "energy_above_hull_meV_per_atom": 0, "band_gap_eV": 1.89, "band_gap_with_spin_orbit_eV": 1.64, "magnetic_order": "none"}, "notes_on_the_results": {"notes": ["With 2% less and more volume (steps of 0.02 in ln V), and the shape and atoms relaxed, the pressure changes by +0.58 and −0.54 GPa, which is a bulk modulus of 27.9 GPa. Each 1% of volume changes a by 0.35% and c by 0.31%.", "The r²SCAN+rVV10 gap changes by −44 meV when squeezed and by +41 meV when stretched, so dE/d ln V is 2.10 eV and dE/dP is −75.3 meV per GPa.", "The least direct gap changes by −50 meV when squeezed and by +46 meV when stretched, so its dE/d ln V is 2.40 eV and its dE/dP is −85.8 meV per GPa."]}, "run_times": {"this_property": ["r²SCAN+rVV10 relaxation in a fixed cell, 5 runs (4 atoms, 256 k-points): from 12 s (1 step) to 29 s (3 steps) on 4 vCPUs (Intel Xeon), summing to 1.8 min.", "r²SCAN+rVV10 single point with band energies, 3 runs (4 atoms, 50 k-points, bands at 26 k-points): 8 s each on 4 vCPUs, summing to 24 s.", "Together these used 8.9 vCPU-minutes."]}}